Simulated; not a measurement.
{"formula": "La6Ir3Ag", "space_group": "P2_1/m", "property": "orbital make-up of the electronic states", "method": {"name": "r²SCAN, with Löwdin's projections of the states", "program": "our DFT code", "known_error": "In our tests on 61 crystals, our DFT code and VASP agreed within 0.05 eV on a centre and 1 point on a share nine times in ten, but another choice of orbitals often changes a share by 10 to 60% of itself, and typically moves a centre by 0.1 eV, or by 0.3 for an early metal's d and 0.7 for a metal's p."}, "notes": ["Our DFT code projects the states on free atoms' orbitals, made orthogonal by Löwdin's method, and our own script averages over energy, so counts and shares are approximate.", "A shell's centre is the mean energy of the middle 80% of its filled states, over all its element's atoms, and its marks are the means around their 10% and 90% points. Its count includes its share of the bonds, so a formally empty shell has one too.", "Energies are from the Fermi level, and states are counted down to −12 eV, or −17 for La 5d. A shell may have gaps between its marks, so its centre is a mean and needn't be a level. Weight in a distant band can pull a mark far out, and the centre too.", "Densities of states are of both spins, and are converged to about 5%, except beside narrow peaks and in dips. Those at the Fermi level are averaged over about 0.1 eV, so beside a steep edge they take in its tail.", "The rest of the states lies in shells that aren't named, such as most elements' outer s, or in no orbital, as between the atoms. Most metals' empty p shells aren't projected on, so their neighbours' counts and shares take in part of that weight.", "The d shell of La is wide enough to take in part of the neighbours' states, so its weight in the filled states and at the Fermi level can be too high.", "The f shell of La is empty in the free atom, so its count is mixed in from other states, and its weight in the filled states and at the Fermi level depends much on the projection.", "These states are calculated without spin–orbit coupling, which would split Ir 5d."], "structure": {"cell": {"a": 12.237, "b": 4.281, "c": 12.289, "beta": 109.62}, "sites": [["La", "2e", 0.0454, 0.25, 0.372], ["La", "2e", 0.2386, 0.25, 0.7895], ["La", "2e", 0.411, 0.25, 0.5703], ["La", "2e", 0.447, 0.25, 0.1054], ["La", "2e", 0.7359, 0.25, 0.7329], ["La", "2e", 0.9042, 0.25, 0.0485], ["Ir", "2e", 0.4217, 0.25, 0.3394], ["Ir", "2e", 0.669, 0.25, 0.0481], ["Ir", "2e", 0.997, 0.25, 0.7973], ["Ag", "2e", 0.7994, 0.25, 0.4359]], "relaxed_in": "r²SCAN", "starting_structure": "a calculated one from the Alexandria database"}, "values": {"filled_shells": {"La 5d": {"electrons_per_atom": 2.1, "centre_eV": -2.22, "lower_mark_eV": -3.6, "upper_mark_eV": -0.3}, "La 4f": {"electrons_per_atom": 0.2, "centre_eV": -2.32, "lower_mark_eV": -3.4, "upper_mark_eV": -0.3}, "Ir 5d": {"electrons_per_atom": 8.0, "centre_eV": -2.76, "lower_mark_eV": -3.4, "upper_mark_eV": -2.3}, "Ag 4d": {"electrons_per_atom": 9.8, "centre_eV": -5.14, "lower_mark_eV": -5.2, "upper_mark_eV": -5.0}}, "states_at_the_fermi_level_per_eV_per_atom": 0.65, "mean_states_per_eV_per_atom_in_ranges_from_the_fermi_level": {"−1.5 to 0 eV": 0.52, "−0.3 to 0 eV": 0.63, "0 to 0.3 eV": 0.76, "0 to 1.5 eV": 1.23}, "shares_at_the_fermi_level_percent": {"La 5d": 66, "La 4f": 6, "Ir 5d": 5, "the rest": 22}, "states_at_the_fermi_level_per_eV_per_atom_of_its_element": {"La 5d": 0.71, "La 4f": 0.067, "Ir 5d": 0.11, "Ag 4d": 0.028}}, "ground_state": {"method": "r²SCAN", "program": "our DFT code", "energy_above_hull_meV_per_atom": 8, "magnetic_order": "none"}, "notes_on_the_results": {"notes": ["Within 1.5 eV of the Fermi level the density of states, per eV and atom and averaged over about 0.1 eV, is highest (1.48) at the upper end of that range. Within 1.5 eV of the Fermi level it is lowest (0.18) at the lower end of that range."]}, "run_times": {"this_property": ["Our DFT code, r²SCAN single point with density of states (20 atoms, 72 k-points, 540-point k-mesh for the density of states): 2.8 min on 16 vCPUs (AMD EPYC)."]}}